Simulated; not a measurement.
{"formula": "AcGaO3", "space_group": "Pm-3m", "property": "refractive index and optical absorption", "method": {"name": "r²SCAN by independent particles, moved to HSE06's gap, without excitons, local fields, phonons or spin–orbit coupling", "program": "dft", "known_error": "In our tests on 54 crystals with direct gaps over 1.2 eV, it missed the refractive index measured below the gap by 3% on average, while Abbe numbers were about a quarter too high, and absorption near the edge was often only half the measured."}, "notes": ["The remaining notes are on the crystal's structure and ground state.", "The gap in r²SCAN is typically 20 to 30% too narrow, by our tests."], "caution": "Some of these results are doubtful; see the notes after them.", "structure": {"cell": {"a": 3.944}, "sites": [["Ga", "1a", 0, 0, 0], ["Ac", "1b", 0.5, 0.5, 0.5], ["O", "3d", 0.5, 0, 0]], "relaxed_in": "r²SCAN", "starting_structure": "a calculated one from the Materials Project"}, "values": {"refractive_index_at_long_wavelengths": 2.04, "electronic_permittivity": 4.15, "refractive_index_at_589_nm": 2.07, "abbe_number": 50, "onset_of_direct_absorption_at_1_per_μm_eV": 5.06, "onset_above_band_gap_eV": 0.12, "onset_of_direct_absorption_at_10_per_μm_eV": 6.99, "direct_absorption_at_589_nm_per_μm": 0, "efficiency_of_an_ideal_solar_cell_0.5_μm_thick_by_direct_absorption_percent": 0.0}, "ground_state": {"method": "r²SCAN", "program": "dft", "energy_above_hull_meV_per_atom": 0, "magnetic_order": "none"}, "notes_on_the_results": {"notes": ["Every transition is moved up by 1.02 eV, which makes the least direct gap 5.04 eV, as in HSE06. The band gap in HSE06 is 4.94 eV, and without phonons nothing is absorbed between the two.", "The transition across r²SCAN's least direct gap, at Γ, is allowed: its Kane energy 2|p|²/m is 8.10 eV, as a mean over polarisations. That is summed over the 3 transitions within about 0.03 eV of the lowest.", "Up to 12 eV, the mean ε₂, smoothed by 0.1 eV, has peaks of 7.2 at 8.8 eV, 7.8 at 9.7 eV and 7.6 at 10.7 eV.", "Spin–orbit coupling, which is left out, narrows the least direct gap by 0.16 eV, and may move the onsets by as much.", "The onsets share the error of HSE06's gap. In our tests on crystals other than halides to which it gave 4 to 6 eV, HSE06 missed 14 measured band gaps by 0.4 eV on average, nearly always too narrow, and 28 edges of absorption by as much, either way."]}, "run_times": {"this_property": ["HSE06 single point with band energies (5 atoms, 5×5×5 k-mesh, bands at 3 k-points): 32 s on 16 vCPUs (AMD EPYC).", "r²SCAN single point with independent-particle optics, 2 runs (5 atoms, 256 k-points): 5 s (1 k-point for the optics, 22 empty bands) and 10 s (27 empty bands, k·p interpolation between the k-points) on 4 vCPUs.", "Together these used 9.5 vCPU-minutes."]}}